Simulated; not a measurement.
{"formula": "Ca3Sn2O7", "space_group": "Cmc2_1", "property": "surface energy and band edges", "of": {"face": "(0 1 0)", "termination": "4 O, with 3 O at 0.57 Å beneath it as cut"}, "method": {"name": "r²SCAN on a slab, with HSE06 for the band edges that are marked so", "program": "dft", "known_error": "In our tests on ten faces, ionisation energies were on average 0.4 eV off in HSE06 and 0.8 in r²SCAN, and up to 1.1 and 1.7 too low (MgO), and seven faces' affinities 0.3 and 0.4 eV off on average, and up to 0.9 and 1.2; the surface energy is untested."}, "notes": ["The band edges are the crystal's own, and leave out the face's states in the gap.", "The cut breaks 12.4 Ca–O (2.30 to 2.63 Å) and 7.1 Sn–O (2.07 to 2.08 Å) bonds per nm², for the two new faces together.", "The slab is bare and stoichiometric. A learned potential (PET-OMat) chose its cut and starting positions, from which r²SCAN relaxed it, with its middle held. A reconstruction may have been missed.", "The values leave out spin–orbit coupling.", "The remaining notes are on the crystal's structure and ground state.", "The gap in r²SCAN is typically 20 to 30% too narrow, by our tests."], "caution": "The crystal's structure or ground state is in some doubt; see the notes after the results.", "structure": {"cell": {"a": 19.661, "b": 5.561, "c": 5.72}, "sites": [["Ca", "4a", 0, 0.2362, 0], ["Ca", "8b", 0.1916, 0.2416, 0.1119], ["Sn", "8b", 0.1003, 0.2512, 0.555], ["O", "4a", 0, 0.3542, 0.5934], ["O", "8b", 0.0783, 0.0521, 0.255], ["O", "8b", 0.1212, 0.4483, 0.8524], ["O", "8b", 0.2003, 0.16, 0.5185]], "relaxed_in": "r²SCAN", "starting_structure": "a calculated one from the Materials Project", "slab": {"atoms": 144, "thickness_A": 16.7, "surface_cell": {"a": 5.72, "b": 19.66, "gamma": 90.0}}}, "values": {"surface_energy_J_per_m2": 1.27, "ionisation_energy_eV": 6.48, "electron_affinity_eV": 2.99, "ionisation_energy_hse06_eV": 7.19, "electron_affinity_hse06_eV": 2.74, "gap_at_face_eV": 2.64, "filled_surface_states_above_valence_top_eV": 0.39, "empty_surface_states_below_conduction_bottom_eV": 0.47, "tensile_surface_stress_averaged_over_directions_N_per_m": 1.4, "outer_atoms_move_out_from_slab_middle_A": {"O": -0.18}}, "ground_state": {"method": "r²SCAN", "program": "dft", "energy_above_hull_meV_per_atom": 25, "magnetic_order": "none"}, "notes_on_the_results": {"notes": ["The remaining notes are on the crystal's structure and ground state.", "Learned potentials relaxed some other structures of this formula and put them higher, and DFT didn't calculate them, so one may still be lower."]}, "run_times": {"this_property": ["The learned potential PET-OMat, first guess at the structure, which DFT may not use (24 atoms): 18 s on 4 vCPUs (AMD EPYC).", "The learned potential PET-OMat, screening and relaxations of candidate slabs, 5 runs: from 1.9 min (at most 200 atoms, 1 face) to 7.0 min (at most 128 atoms, 12 faces) on 16 vCPUs, summing to 18 min.", "r²SCAN relaxation in a fixed cell, 2 runs (48 atoms, cell with vacuum): 33 s (9 k-points, 4 steps) and 55 s (6 k-points, 6 steps) on 4 vCPUs.", "r²SCAN single point, 6 runs: from 18 s (24 atoms, 48 k-points) to 1.9 min (48 atoms, 8 k-points, cell with vacuum) on 4 vCPUs, summing to 5.8 min.", "r²SCAN relaxation in a fixed cell, 4 runs (cell with vacuum): from 20 s (72 atoms, 9 k-points, 2 steps) to 61 s (144 atoms, 3 k-points, 5 steps) on 16 vCPUs (AMD EPYC), summing to 2.5 min.", "r²SCAN single point, 9 runs: from 13 s (48 atoms, 6 k-points, cell with vacuum) to 3.6 min (72 atoms, 60 k-points, cell with vacuum) on 16 vCPUs (AMD EPYC), summing to 9.6 min.", "r²SCAN single point (48 atoms, 9 k-points, cell with vacuum): 37 s on 4 vCPUs (AMD EPYC).", "r²SCAN single point with band energies, 3 runs (cell with vacuum): from 83 s (72 atoms, 16 k-points, bands at 28 k-points) to 5.3 min (144 atoms, 8 k-points, bands at 13 k-points) on 16 vCPUs (AMD EPYC), summing to 8.1 min.", "r²SCAN single point with band energies (24 atoms, 36 k-points, bands at 1 k-point): 20 s on 4 vCPUs (AMD EPYC).", "HSE06 single point with band energies (24 atoms, 36 k-points, bands at 3 k-points): 45 s on 16 vCPUs (AMD EPYC).", "HSE06 single point, 3 runs (cell with vacuum): from 65 s (48 atoms, 9 k-points) to 3.6 min (96 atoms, 3 k-points) on 16 vCPUs (AMD EPYC), summing to 6.2 min.", "Together these used 13 vCPU-hours.", "These runs were for 4 cuts of its faces together."]}}